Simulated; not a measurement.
{"formula": "TbNi3Ga2", "space_group": "P6/mmm", "property": "orbital make-up of the electronic states", "method": {"name": "r²SCAN, with Löwdin's projections of the states", "program": "our DFT code", "known_error": "In our tests on 61 crystals, our DFT code and VASP agreed within 0.05 eV on a centre and 1 point on a share nine times in ten, but another choice of orbitals often changes a share by 10 to 60% of itself, and typically moves a centre by 0.1 eV, or by 0.3 for an early metal's d and 0.7 for a metal's p."}, "notes": ["Our DFT code projects the states on free atoms' orbitals, made orthogonal by Löwdin's method, and our own script averages over energy, so counts and shares are approximate.", "A shell's centre is the mean energy of the middle 80% of its filled states, over all its element's atoms, and its marks are the means around their 10% and 90% points. Its count includes its share of the bonds, so a formally empty shell has one too.", "Energies are from the Fermi level, and states are counted down to −12 eV, or −17 for Tb 5d, Ga 4s and Ga 4p. A shell may have gaps between its marks, so its centre is a mean and needn't be a level. Weight in a distant band can pull a mark far out, and the centre too.", "Densities of states are of both spins, and are converged to about 5%, except beside narrow peaks and in dips. Those at the Fermi level are averaged over about 0.1 eV, so beside a steep edge they take in its tail.", "The rest of the states lies in shells that aren't named, such as most elements' outer s, or in no orbital, as between the atoms. Most metals' empty p shells aren't projected on, so their neighbours' counts and shares take in part of that weight.", "The d shell of Tb is wide enough to take in part of the neighbours' states, so its weight in the filled states and at the Fermi level can be too high.", "The remaining notes are on the crystal's structure and ground state.", "Tb is calculated as trivalent, with its 4f electrons held in the core, so their moment and levels are left out. Its PAW file is pslibrary's, regenerated with an added f projector that was set by agreement with VASP."], "structure": {"cell": {"a": 8.852, "c": 3.89}, "sites": [["Tb", "1a", 0, 0, 0], ["Tb", "2d", "1/3", "2/3", 0.5], ["Ni", "3f", 0.5, 0, 0], ["Ni", "6l", 0.1796, 0.3592, 0], ["Ga", "6k", 0.3159, 0, 0.5]], "relaxed_in": "r²SCAN", "starting_structure": "a calculated one from the Materials Project"}, "values": {"filled_shells": {"Tb 5d": {"electrons_per_atom": 2.2, "centre_eV": -3.07, "lower_mark_eV": -7.2, "upper_mark_eV": -0.7}, "Ni 3d": {"electrons_per_atom": 8.9, "centre_eV": -2.21, "lower_mark_eV": -3.6, "upper_mark_eV": -1.1}, "Ga 4s": {"electrons_per_atom": 1.2, "centre_eV": -7.4, "lower_mark_eV": -9.7, "upper_mark_eV": -3.1}, "Ga 4p": {"electrons_per_atom": 2.4, "centre_eV": -3.75, "lower_mark_eV": -7.4, "upper_mark_eV": -0.9}}, "states_at_the_fermi_level_per_eV_per_atom": 0.47, "mean_states_per_eV_per_atom_in_ranges_from_the_fermi_level": {"−1.5 to 0 eV": 0.93, "−0.3 to 0 eV": 0.36, "0 to 0.3 eV": 0.6, "0 to 1.5 eV": 0.56}, "shares_at_the_fermi_level_percent": {"Ni 3d": 45, "Ga 4p": 22, "Tb 5d": 19, "Ga 4s": 2, "the rest": 13}, "states_at_the_fermi_level_per_eV_per_atom_of_its_element": {"Tb 5d": 0.53, "Ni 3d": 0.42, "Ga 4s": 0.026, "Ga 4p": 0.31}}, "ground_state": {"method": "r²SCAN", "program": "our DFT code", "energy_above_hull_meV_per_atom": 11, "magnetic_order_without_4f_moments": "none"}, "notes_on_the_results": {"notes": ["Within 1.5 eV of the Fermi level the density of states, per eV and atom and averaged over about 0.1 eV, is highest (2.58) at −1.35 eV. Within 1.5 eV of the Fermi level it is lowest (0.35) at +0.95 eV.", "The remaining notes are on the crystal's structure and ground state.", "The crystal lies 11 meV per atom above another structure of this formula, one from the Materials Project in space group P-62m."]}, "run_times": {"this_property": ["Our DFT code, r²SCAN single point with density of states (18 atoms, 225 k-points, 1,377-point k-mesh for the density of states): 35 s on 16 vCPUs (AMD EPYC)."]}}